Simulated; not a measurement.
{"formula": "Bi2SbTe3", "space_group": "P-3m1", "property": "core-level shift in X-ray photoemission", "of": {"line": "Te 3d", "reference": "NiTe₂, in space group 164"}, "method": {"name": "r²SCAN without spin–orbit coupling, with a core electron lifted to the Fermi level on one atom in a supercell of 108 atoms, and the valence electrons relaxed (ΔSCF). Our own script subtracts the reference crystal's result", "program": "VASP 6.6.1", "known_error": "In our tests on 43 lines of metals it missed the measured shifts by 0.3 eV on average, and Pd's and Pt's in intermetallics were about 0.6 too high."}, "notes": ["The sites of Te are numbered as the structure lists them, and a value without a site is the mean over its atoms.", "A positive shift is a higher binding energy than the reference's. The initial-state part is from the level's depth in the ground state, and the screening part is positive where the hole is screened less well than in the reference. Satellites, vibrations and surfaces are left out.", "The level's depth is from the crystal's own cell, and the screening part from two runs of the supercell with the same settings, with the hole and without. There the hole's atom is a species of its own, and the others may have softer PAW files.", "The reference was calculated at its measured structure."], "caution": "The crystal's structure or ground state is in some doubt; see the notes after the results.", "structure": {"cell": {"a": 4.382, "c": 24.654}, "sites": [["Bi", "2c", 0, 0, 0.1299], ["Bi", "2d", "1/3", "2/3", 0.2955], ["Sb", "2d", "1/3", "2/3", 0.5304], ["Te", "2c", 0, 0, 0.3656], ["Te", "2d", "1/3", "2/3", 0.0603], ["Te", "2d", "1/3", "2/3", 0.7871]], "relaxed_in": "r²SCAN+rVV10", "starting_structure": "a calculated one from the Open Quantum Materials Database"}, "values": {"binding_energy_from_the_fermi_level_eV": 572.86, "binding_energy_shift_eV": 0.24, "initial_state_part_eV": -0.17, "screening_part_eV": 0.41, "binding_energy_from_the_fermi_level_by_site_eV": {"Te1": 572.98, "Te2": 572.86, "Te3": 572.74}, "binding_energy_shift_by_site_eV": {"Te1": 0.36, "Te2": 0.24, "Te3": 0.12}, "initial_state_part_by_site_eV": {"Te1": -0.04, "Te2": -0.13, "Te3": -0.34}, "screening_part_by_site_eV": {"Te1": 0.4, "Te2": 0.37, "Te3": 0.45}, "counted_from": "the Fermi level", "reference_counted_from": "the Fermi level"}, "ground_state": {"method": "r²SCAN+rVV10", "program": "our DFT code", "energy_above_hull_meV_per_atom": 7, "magnetic_order": "none"}, "notes_on_the_results": {"notes": ["The remaining notes are on the crystal's structure and ground state.", "The ground state's bands, in r²SCAN+rVV10, touch or overlap only slightly, and that functional can close a real gap.", "Spin–orbit coupling takes the ground state's density of states at the Fermi level from 0.02 to 0.08 per eV per atom."]}, "run_times": {"this_property": ["VASP, r²SCAN ground state with its core levels, 2 runs: 87 s (3 atoms, 3,757 k-points) and 3.1 min (12 atoms, 242 k-points) on 16 vCPUs (AMD EPYC).", "VASP, r²SCAN ΔSCF core-level binding energy from a ground state and a core-hole run, 4 runs: from 10 min (54 atoms, 25 k-points) to 57 min (108 atoms, 9 k-points) on 16 vCPUs, summing to 2.4 h.", "Together these used 40 vCPU-hours.", "Its runs, timed or not, include those on its reference."]}}